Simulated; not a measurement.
{"formula": "Ba2NiWO6", "space_group": "Fm-3m", "property": "relaxed structure and ground state", "method": {"name": "PBEsol", "program": "dft", "in_general": "The crystal is relaxed with density functional theory in a plane-wave PAW code, using PBEsol, a GGA functional, with spin. DFT starts from a learned potential's guess (PET-MAD or PET-OMat) where that lies near the starting structure, and from the starting structure too where the guess goes far. A few collinear magnetic orders are tried wherever a moment survives, and the relaxation keeps the starting symmetry unless such an order lowers it. All this is at 0 K, for perfectly ordered crystals, without zero-point energy, spin–orbit coupling, a Hubbard U or long-range dispersion forces."}, "structure": {"cell": {"a": 8.003}, "sites": [["Ba", "8c", 0.25, 0.25, 0.25], ["Ni", "4a", 0, 0, 0], ["W", "4b", 0.5, 0.5, 0.5], ["O", "24e", 0.259, 0, 0]], "relaxed_in": "PBEsol", "starting_structure": "a measured one from the Crystallography Open Database", "before_relaxation": {"space_group": "Fm-3m", "cell": {"a": 8.064}, "sites": [["Ba", "8c", 0.25, 0.25, 0.25], ["Ni", "4a", 0, 0, 0], ["W", "4b", 0.5, 0.5, 0.5], ["O", "24e", 0.253, 0, 0]]}}, "values": {"volume_Å3_per_atom": 12.81, "density_g_per_cm3": 7.95, "formation_energy_eV_per_atom": -2.388, "band_gap_eV": 1.46, "least_direct_gap_eV": 1.49, "magnetic_order": "antiferromagnetic", "net_spin_moment_μB_per_formula_unit": 0.0, "largest_atomic_spin_moment_μB": 1.53}, "measured": ["Measured at an unlisted temperature: a = 8.064 Å (Nomura and Kawakubo, Journal of the Physical Society of Japan 17, 1771, 1962; COD 1541639). The relaxed volume is 2.2% smaller. In the measured cell, the relaxed fractional coordinates put every atom within 0.05 Å of its measured place."], "notes_on_the_results": {"notes": ["Relaxed Ba₂NiWO₆: space group Fm-3m, 10 atoms in the primitive cell, 12.81 Å³ per atom, 7.95 g/cm³", "Neighbours: Ba has 12 O at 2.83 Å [BaO₁₂ cuboctahedron]. Ni has 6 O at 2.07 Å [NiO₆ octahedron]. W has 6 O at 1.93 Å [WO₆ octahedron]. O has 1 W at 1.93 Å, 1 Ni at 2.07 Å (W–O–Ni 180°) and 4 Ba at 2.83 Å. The shortest Ba–Ni distance is 3.47 Å and Ba–W 3.47 Å.", "Formation energy: −2.388 eV per atom, from bcc Ba (space group Im-3m), ferromagnetic fcc Ni (space group Fm-3m), bcc W (space group Im-3m) and O₂ molecules.", "Magnetism: antiferromagnetic, with no net moment. Spins are opposed in half of the Ni–Ni pairs at 5.66 Å and in all at 8.00 Å. The spins form alternating (111) layers, 4.6 Å apart. The moments within atomic spheres, whose radii are about 0.4 of each atom's shortest bond and so grow with it, are Ni ±1.53, O ±0.05 μB.", "This is the lowest state found from four collinear starts. On the structure relaxed from parallel spins, rougher runs with fewer k-points give the states these energies in meV per Ni, by the share of Ni–Ni pairs that are opposed: this order (half at 5.66 Å), −58; 2/3 at 5.66 Å, −2.4; parallel, 0; no moments, +703. With the full k-points, and relaxed only where that promised a gain, this state lies 59 meV per Ni below parallel spins. Relaxing this order promised next to no gain, so its structure is the one to which the parallel start relaxed. In the list, the state at +703 is a metal.", "Band gap (PBEsol): 1.46 eV, indirect. The least direct gap is 1.49 eV. That is in the zone of the magnetic cell, which is twice as large as the crystal's primitive cell and folds its bands."]}, "run_times": {"this_calculation": ["PBEsol single point, 7 runs: from 6 s (10 atoms, 7×7×7 k-mesh, spin-polarised) to 59 s (20 atoms, 196 k-points, spin-polarised) on 4 vCPUs, summing to 2.0 min.", "PBEsol relaxation (10 atoms, 5×5×5 k-mesh, spin-polarised, 5 steps): 13 s on 4 vCPUs (Intel Xeon).", "PBEsol single point with band energies, 3 runs (20 atoms, 196 k-points, spin-polarised): from 9 s (bands at 11 k-points) to 26 s (bands at 49 k-points) on 16 vCPUs, summing to 49 s.", "Together these used 22 vCPU-minutes."]}}